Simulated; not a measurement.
{"formula": "Cu3NbSe4", "space_group": "P-43m", "property": "the gap and the moments in a hybrid functional", "method": {"name": "a hybrid functional, starting from the crystal as relaxed in r²SCAN", "program": "dft", "settings": {"hybrid": "r2SCAN0"}, "run_in": "r²SCAN0", "as_run": ["The DFT code calculated the crystal as relaxed in r²SCAN, with no atom moved, in r²SCAN0, which has 25% exact exchange at every range, with the rest of exchange and correlation from r²SCAN."], "in_general": "Bands and any moments are made self-consistent in the hybrid from the ground state's magnetic order, with atoms held and without spin–orbit coupling. The less a crystal screens, the more exact exchange it needs. In our tests against 125 nonmagnetic solids' measured gaps, HSE06 was mostly nearer where PBE0 gave under 5 eV, which averaged 0.5 too wide. PBE0 was nearer above. Beyond 6.5 eV both fell short. The DFT code gives the levels and the moments, and our own scripts find the band edges among them."}, "notes": ["The DFT code calculated the crystal as relaxed in r²SCAN, with no atom moved, in r²SCAN0, which has 25% exact exchange at every range, with the rest of exchange and correlation from r²SCAN."], "values": {"band_gap_by_r²SCAN0_in_eV": 3.03}, "structure": {"cell": {"a": 5.663}, "sites": [["Cu", "3c", 0, 0.5, 0.5], ["Nb", "1b", 0.5, 0.5, 0.5], ["Se", "4e", 0.2505, 0.2505, 0.2505]], "relaxed_in": "r²SCAN", "starting_structure": "a calculated one from the Materials Project"}, "notes_on_the_results": {"notes": ["Band gap (r²SCAN0): 3.03 eV, indirect, from R to X. The least direct gap is 3.57 eV, at a point near k = (0.5, 0.5, 0.27). r²SCAN's own gap is 1.54 eV, and its least direct gap is 1.98 eV. Here k is in the reciprocal axes of the conventional cell."]}, "run_times": {"this_calculation": ["r²SCAN0 single point with band energies (8 atoms, 54 k-points, bands at 3 k-points): 27 s on 16 vCPUs (AMD EPYC)."]}}